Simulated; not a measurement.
{"material": "amorphous Al₀.₈Ga₀.₂O₁.₅ on 4H-SiC", "family": "amorphous insulators on GaN and silicon carbide", "design": {"channel": "4H-SiC", "host": "Al", "guest": "Ga", "share": 0.2, "nitrogen": 0}, "what": "one periodic stack of amorphous Al₀.₈Ga₀.₂O₁.₅ and 4H-SiC(0001), with two interfaces", "formula": "Al37Ga9C120H24O81Si120", "method": "Quenched from the melt with the learned potential PET-MAD, and partly relaxed in r²SCAN with the channel's inner planes held. The barriers use this stack's line-up, HSE06 edges for the channel, and dielectric-dependent PBE0 edges for the vibrating glass. The channel is two mirrored halves, whose backs are capped with hydrogen and face each other across a gap.", "check_against_measurements": {"summary": "Barriers for holes were compared with 18 photoemission values from three groups, mostly of simple oxides on GaN. A change of insulator within one group's values was 0.63 eV off, against 1.03 eV for predicting no change, but among the metal oxides alone it was hardly better than predicting no change. Barriers for electrons failed the same check (1.6 eV off, no better than no change), and oxynitrides, the interface's own dipole and the other properties are unchecked.", "properties": {"barrier for holes": {"bar": "missed, with an error in a change of 0.63 eV, where 0.5 was allowed and predicting no change gives 1.03", "least_change_taken_as_resolved": "0.65 eV"}}, "failed": {"barrier for electrons": "an error in a change of 1.63 eV, against a bar of 0.50 and 1.60 for predicting no change"}}, "known_limit": "Against 12 measured cases on GaN and SiC, ten of this method's conduction edges were within about 0.8 eV, as often high as low. MgO's was about 3 eV too low, and that of an oxide of Al and Ti 1.5 eV too high. So a change in the barrier for electrons between insulators was no better than predicting none.", "caveats": ["By our own rule, a cell is partly crystallised if its cations' strongest Bragg peak is over half a perfect crystal's. Glassy ones have 0.15 to 0.4 of it, and some lie between.", "The hybrid's gaps of these glasses can miss those of real films by about 2 eV either way. Silica's is 9.9 eV against a measured 8.9 (Afanas'ev and Stesmans, 2000), and MgO's barriers on GaN are 2.3 eV for holes and 0.1 for electrons, against a measured 1.2 and 2.8 (Supardan and colleagues, 2019)."], "against_photoemission": "This very pair wasn't compared. In the check's Al₂O₃ on 4H-SiC, the insulator's conduction edge over the channel's valence edge is 0.82 eV below one group's measured value, and the barrier for holes is 0.71 eV above one group's measured value. This design may miss by another amount.", "quench_ps": 13.8, "partly_crystallised": false, "strongest_bragg_peak_of_the_cations": 0.235, "barriers_ev": {"electrons": 0.55, "holes": 2.913}, "r2scan_gap_at_one_k_point_ev": 2.346, "largest_force_left_ev_angstrom": 0.076, "structure_from_learned_potential": {"lattice_angstrom": [[9.228, 5.328, 0.0], [-9.228, 5.328, 0.0], [0.0, 0.0, 44.803]], "sites_fractional": [["Si", 0.9988, 0.5039, 0.6128], ["Si", 0.1678, 0.8328, 0.6112], ["Si", 0.0017, 0.0019, 0.6129], ["Si", 0.1698, 0.3413, 0.6135], ["Si", 0.3361, 0.6704, 0.6102], ["Si", 0.3302, 0.1654, 0.6102], ["Si", 0.4994, 0.5036, 0.609], ["Si", 0.673, 0.8368, 0.6131], ["Si", 0.5017, 0.0006, 0.6115], ["Si", 0.6662, 0.338, 0.61], ["Si", 0.8364, 0.6698, 0.6125], ["Si", 0.8299, 0.1749, 0.614], ["C", 0.1667, 0.6666, 0.5975], ["C", 0.334, 0.9999, 0.5977], ["C", 0.1654, 0.1703, 0.5987], ["C", 0.3337, 0.5036, 0.5966], ["C", 0.5046, 0.8358, 0.5977], ["C", 0.4981, 0.3344, 0.5969], ["C", 0.6695, 0.6692, 0.5979], ["C", 0.8359, 0.0074, 0.5995], ["C", 0.6646, 0.1694, 0.5976], ["C", 0.8339, 0.503, 0.5975], ["C", 0.0019, 0.8358, 0.5977], ["C", 0.9998, 0.3368, 0.5996], ["Si", 0.1661, 0.6661, 0.5554], ["Si", 0.3333, 0.9997, 0.5553], ["Si", 0.1657, 0.1672, 0.5559], ["Si", 0.333, 0.5005, 0.5549], ["Si", 0.5013, 0.8337, 0.5555], ["Si", 0.4997, 0.3333, 0.5548], ["Si", 0.6676, 0.6676, 0.5556], ["Si", 0.8339, 0.0018, 0.5564], ["Si", 0.6664, 0.1668, 0.5554], ["Si", 0.8337, 0.5008, 0.5554], ["Si", 0.0002, 0.8337, 0.5556], ["Si", 0.9998, 0.3336, 0.5564], ["C", 0.1667, 0.5, 0.5415], ["C", 0.3333, 0.8333, 0.5415], ["C", 0.1667, 1.0, 0.5415], ["C", 0.3333, 0.3333, 0.5415], ["C", 0.5, 0.6667, 0.5415], ["C", 0.5, 0.1667, 0.5415], ["C", 0.6667, 0.5, 0.5415], ["C", 0.8333, 0.8333, 0.5415], ["C", 0.6667, 1.0, 0.5415], ["C", 0.8333, 0.3333, 0.5415], ["C", 0.0, 0.6667, 0.5415], ["C", 0.0, 0.1667, 0.5415], ["Si", 0.1667, 0.5, 0.4993], ["Si", 0.3333, 0.8333, 0.4993], ["Si", 0.1667, 1.0, 0.4993], ["Si", 0.3333, 0.3333, 0.4993], ["Si", 0.5, 0.6667, 0.4993], ["Si", 0.5, 0.1667, 0.4993], ["Si", 0.6667, 0.5, 0.4993], ["Si", 0.8333, 0.8333, 0.4993], ["Si", 0.6667, 1.0, 0.4993], ["Si", 0.8333, 0.3333, 0.4993], ["Si", 0.0, 0.6667, 0.4993], ["Si", 0.0, 0.1667, 0.4993], ["C", 0.1667, 0.6667, 0.4852], ["C", 0.3333, 0.0, 0.4852], ["C", 0.1667, 0.1667, 0.4852], ["C", 0.3333, 0.5, 0.4852], ["C", 0.5, 0.8333, 0.4852], ["C", 0.5, 0.3333, 0.4852], ["C", 0.6667, 0.6667, 0.4852], ["C", 0.8333, 0.0, 0.4852], ["C", 0.6667, 0.1667, 0.4852], ["C", 0.8333, 0.5, 0.4852], ["C", 0.0, 0.8333, 0.4852], ["C", 0.0, 0.3333, 0.4852], ["Si", 0.1667, 0.6667, 0.4431], ["Si", 0.3333, 0.0, 0.4431], ["Si", 0.1667, 0.1667, 0.4431], ["Si", 0.3333, 0.5, 0.4431], ["Si", 0.5, 0.8333, 0.4431], ["Si", 0.5, 0.3333, 0.4431], ["Si", 0.6667, 0.6667, 0.4431], ["Si", 0.8333, 0.0, 0.4431], ["Si", 0.6667, 0.1667, 0.4431], ["Si", 0.8333, 0.5, 0.4431], ["Si", 0.0, 0.8333, 0.4431], ["Si", 0.0, 0.3333, 0.4431], ["C", 1.0, 0.5, 0.4291], ["C", 0.1667, 0.8333, 0.4291], ["C", 0.0, 0.0, 0.4291], ["C", 0.1667, 0.3333, 0.4291], ["C", 0.3333, 0.6667, 0.4291], ["C", 0.3333, 0.1667, 0.4291], ["C", 0.5, 0.5, 0.4291], ["C", 0.6667, 0.8333, 0.4291], ["C", 0.5, 1.0, 0.4291], ["C", 0.6667, 0.3333, 0.4291], ["C", 0.8333, 0.6667, 0.4291], ["C", 0.8333, 0.1667, 0.4291], ["Si", 1.0, 0.5, 0.3869], ["Si", 0.1667, 0.8333, 0.3869], ["Si", 0.0, 0.0, 0.3869], ["Si", 0.1667, 0.3333, 0.3869], ["Si", 0.3333, 0.6667, 0.3869], ["Si", 0.3333, 0.1667, 0.3869], ["Si", 0.5, 0.5, 0.3869], ["Si", 0.6667, 0.8333, 0.3869], ["Si", 0.5, 1.0, 0.3869], ["Si", 0.6667, 0.3333, 0.3869], ["Si", 0.8333, 0.6667, 0.3869], ["Si", 0.8333, 0.1667, 0.3869], ["C", 0.1667, 0.6667, 0.3728], ["C", 0.3333, 0.0, 0.3728], ["C", 0.1667, 0.1667, 0.3728], ["C", 0.3333, 0.5, 0.3728], ["C", 0.5, 0.8333, 0.3728], ["C", 0.5, 0.3333, 0.3728], ["C", 0.6667, 0.6667, 0.3728], ["C", 0.8333, 0.0, 0.3728], ["C", 0.6667, 0.1667, 0.3728], ["C", 0.8333, 0.5, 0.3728], ["C", 0.0, 0.8333, 0.3728], ["C", 0.0, 0.3333, 0.3728], ["H", 0.1667, 0.6667, 0.3489], ["H", 0.3333, 0.0, 0.3489], ["H", 0.1667, 0.1667, 0.3489], ["H", 0.3333, 0.5, 0.3489], ["H", 0.5, 0.8333, 0.3489], ["H", 0.5, 0.3333, 0.3489], ["H", 0.6667, 0.6667, 0.3489], ["H", 0.8333, 0.0, 0.3489], ["H", 0.6667, 0.1667, 0.3489], ["H", 0.8333, 0.5, 0.3489], ["H", 0.0, 0.8333, 0.3489], ["H", 0.0, 0.3333, 0.3489], ["Si", 0.9928, 0.4937, 0.9968], ["Si", 0.1671, 0.8378, 0.9997], ["Si", 0.003, 0.0017, 0.9996], ["Si", 0.1659, 0.3381, 0.0008], ["Si", 0.3314, 0.664, 0.9992], ["Si", 0.3381, 0.1725, 0.0005], ["Si", 0.5043, 0.5032, 0.9995], ["Si", 0.664, 0.8361, 0.9987], ["Si", 0.4972, 0.0007, 0.9999], ["Si", 0.6668, 0.3325, 0.9988], ["Si", 0.837, 0.6754, 0.0003], ["Si", 0.8306, 0.1621, 0.0005], ["C", 0.1626, 0.6649, 0.0118], ["C", 0.3336, 0.0028, 0.014], ["C", 0.1682, 0.1694, 0.0139], ["C", 0.3358, 0.5013, 0.0141], ["C", 0.4981, 0.8341, 0.0133], ["C", 0.5039, 0.3363, 0.0138], ["C", 0.6682, 0.6719, 0.0136], ["C", 0.8335, 0.9977, 0.0134], ["C", 0.665, 0.1662, 0.0141], ["C", 0.832, 0.5025, 0.0123], ["C", 0.0029, 0.8371, 0.0146], ["C", 0.9967, 0.3328, 0.014], ["Si", 0.1653, 0.6657, 0.0551], ["Si", 0.3335, 0.0004, 0.0562], ["Si", 0.1668, 0.167, 0.0561], ["Si", 0.3339, 0.5003, 0.0561], ["Si", 0.4999, 0.8334, 0.0558], ["Si", 0.501, 0.3339, 0.056], ["Si", 0.6668, 0.6679, 0.0559], ["Si", 0.8333, 0.9992, 0.0559], ["Si", 0.6662, 0.1667, 0.0561], ["Si", 0.8332, 0.5003, 0.0553], ["Si", 0.0006, 0.834, 0.0564], ["Si", 0.9993, 0.3336, 0.056], ["C", 0.1667, 0.5, 0.0701], ["C", 0.3333, 0.8333, 0.0701], ["C", 0.1667, 1.0, 0.0701], ["C", 0.3333, 0.3333, 0.0701], ["C", 0.5, 0.6667, 0.0701], ["C", 0.5, 0.1667, 0.0701], ["C", 0.6667, 0.5, 0.0701], ["C", 0.8333, 0.8333, 0.0701], ["C", 0.6667, 1.0, 0.0701], ["C", 0.8333, 0.3333, 0.0701], ["C", 0.0, 0.6667, 0.0701], ["C", 0.0, 0.1667, 0.0701], ["Si", 0.1667, 0.5, 0.1124], ["Si", 0.3333, 0.8333, 0.1124], ["Si", 0.1667, 1.0, 0.1124], ["Si", 0.3333, 0.3333, 0.1124], ["Si", 0.5, 0.6667, 0.1124], ["Si", 0.5, 0.1667, 0.1124], ["Si", 0.6667, 0.5, 0.1124], ["Si", 0.8333, 0.8333, 0.1124], ["Si", 0.6667, 1.0, 0.1124], ["Si", 0.8333, 0.3333, 0.1124], ["Si", 0.0, 0.6667, 0.1124], ["Si", 0.0, 0.1667, 0.1124], ["C", 0.1667, 0.6667, 0.1265], ["C", 0.3333, 0.0, 0.1265], ["C", 0.1667, 0.1667, 0.1265], ["C", 0.3333, 0.5, 0.1265], ["C", 0.5, 0.8333, 0.1265], ["C", 0.5, 0.3333, 0.1265], ["C", 0.6667, 0.6667, 0.1265], ["C", 0.8333, 0.0, 0.1265], ["C", 0.6667, 0.1667, 0.1265], ["C", 0.8333, 0.5, 0.1265], ["C", 0.0, 0.8333, 0.1265], ["C", 0.0, 0.3333, 0.1265], ["Si", 0.1667, 0.6667, 0.1686], ["Si", 0.3333, 0.0, 0.1686], ["Si", 0.1667, 0.1667, 0.1686], ["Si", 0.3333, 0.5, 0.1686], ["Si", 0.5, 0.8333, 0.1686], ["Si", 0.5, 0.3333, 0.1686], ["Si", 0.6667, 0.6667, 0.1686], ["Si", 0.8333, 0.0, 0.1686], ["Si", 0.6667, 0.1667, 0.1686], ["Si", 0.8333, 0.5, 0.1686], ["Si", 0.0, 0.8333, 0.1686], ["Si", 0.0, 0.3333, 0.1686], ["C", 1.0, 0.5, 0.1825], ["C", 0.1667, 0.8333, 0.1825], ["C", 0.0, 0.0, 0.1825], ["C", 0.1667, 0.3333, 0.1825], ["C", 0.3333, 0.6667, 0.1825], ["C", 0.3333, 0.1667, 0.1825], ["C", 0.5, 0.5, 0.1825], ["C", 0.6667, 0.8333, 0.1825], ["C", 0.5, 1.0, 0.1825], ["C", 0.6667, 0.3333, 0.1825], ["C", 0.8333, 0.6667, 0.1825], ["C", 0.8333, 0.1667, 0.1825], ["Si", 1.0, 0.5, 0.2248], ["Si", 0.1667, 0.8333, 0.2248], ["Si", 0.0, 0.0, 0.2248], ["Si", 0.1667, 0.3333, 0.2248], ["Si", 0.3333, 0.6667, 0.2248], ["Si", 0.3333, 0.1667, 0.2248], ["Si", 0.5, 0.5, 0.2248], ["Si", 0.6667, 0.8333, 0.2248], ["Si", 0.5, 1.0, 0.2248], ["Si", 0.6667, 0.3333, 0.2248], ["Si", 0.8333, 0.6667, 0.2248], ["Si", 0.8333, 0.1667, 0.2248], ["C", 0.1667, 0.6667, 0.2389], ["C", 0.3333, 0.0, 0.2389], ["C", 0.1667, 0.1667, 0.2389], ["C", 0.3333, 0.5, 0.2389], ["C", 0.5, 0.8333, 0.2389], ["C", 0.5, 0.3333, 0.2389], ["C", 0.6667, 0.6667, 0.2389], ["C", 0.8333, 0.0, 0.2389], ["C", 0.6667, 0.1667, 0.2389], ["C", 0.8333, 0.5, 0.2389], ["C", 0.0, 0.8333, 0.2389], ["C", 0.0, 0.3333, 0.2389], ["H", 0.1667, 0.6667, 0.2628], ["H", 0.3333, 0.0, 0.2628], ["H", 0.1667, 0.1667, 0.2628], ["H", 0.3333, 0.5, 0.2628], ["H", 0.5, 0.8333, 0.2628], ["H", 0.5, 0.3333, 0.2628], ["H", 0.6667, 0.6667, 0.2628], ["H", 0.8333, 0.0, 0.2628], ["H", 0.6667, 0.1667, 0.2628], ["H", 0.8333, 0.5, 0.2628], ["H", 0.0, 0.8333, 0.2628], ["H", 0.0, 0.3333, 0.2628], ["Al", 0.8407, 0.831, 0.6703], ["O", 0.0354, 0.9468, 0.904], ["Al", 0.3215, 0.499, 0.8395], ["O", 0.4459, 0.6687, 0.8582], ["O", 0.2833, 0.6021, 0.8123], ["O", 0.8957, 0.507, 0.7012], ["Al", 0.5222, 0.9467, 0.7622], ["Al", 0.6037, 0.1108, 0.8285], ["O", 0.6039, 0.0983, 0.7882], ["O", 0.4852, 0.9953, 0.9627], ["O", 0.8117, 0.1447, 0.9643], ["O", 0.1516, 0.151, 0.702], ["O", 0.1566, 0.3857, 0.8591], ["O", 0.6855, 0.9463, 0.9016], ["O", 0.9823, 0.8307, 0.8415], ["Al", 0.7919, 0.1316, 0.889], ["O", 0.6797, 0.5456, 0.8537], ["O", 0.0978, 0.1883, 0.8074], ["Al", 0.3521, 0.8306, 0.6703], ["O", 0.1828, 0.0931, 0.8576], ["O", 0.6687, 0.1558, 0.9193], ["Al", 0.2428, 0.1816, 0.8226], ["O", 0.3302, 0.0067, 0.6942], ["O", 0.3436, 0.6734, 0.6477], ["O", 0.5828, 0.3644, 0.9033], ["O", 0.9336, 0.1082, 0.8672], ["O", 0.9059, 0.5709, 0.8204], ["Al", 0.6521, 0.034, 0.6793], ["Ga", 0.2683, 0.8506, 0.7246], ["Al", 0.8323, 0.293, 0.943], ["O", 0.384, 0.3751, 0.8311], ["Al", 0.6074, 0.777, 0.8821], ["O", 0.894, 0.4981, 0.8804], ["O", 0.655, 0.3511, 0.6473], ["Ga", 0.1763, 0.186, 0.9505], ["Al", 0.8261, 0.0331, 0.7339], ["O", 0.7977, 0.6746, 0.9121], ["O", 0.1931, 0.373, 0.6492], ["Al", 0.4776, 0.1726, 0.7155], ["O", 0.5233, 0.6554, 0.9129], ["O", 0.3544, 0.7717, 0.7572], ["O", 0.4224, 0.5636, 0.7008], ["Al", 0.7909, 0.7179, 0.8346], ["Al", 0.2163, 0.6546, 0.7811], ["O", 0.9543, 0.2165, 0.7488], ["O", 0.5005, 0.9836, 0.6482], ["O", 0.9337, 0.3274, 0.8126], ["O", 0.1301, 0.871, 0.7469], ["O", 0.6965, 0.8386, 0.649], ["O", 0.8495, 0.6819, 0.6492], ["O", 0.963, 0.4591, 0.961], ["O", 0.6482, 0.9074, 0.7469], ["O", 0.0212, 0.0087, 0.9625], ["Al", 0.9434, 0.3396, 0.7729], ["O", 0.3355, 0.1718, 0.647], ["O", 0.3154, 0.107, 0.7991], ["O", 0.5603, 0.6006, 0.7454], ["O", 0.6536, 0.837, 0.9607], ["Al", 0.0621, 0.7303, 0.8299], ["O", 0.1668, 0.7019, 0.8575], ["O", 0.6707, 0.3168, 0.9616], ["Al", 0.3452, 0.5208, 0.666], ["O", 0.9817, 0.5121, 0.6494], ["Al", 0.9641, 0.9544, 0.8676], ["Al", 0.6918, 0.622, 0.7712], ["Ga", 0.3495, 0.7615, 0.8419], ["O", 0.9371, 0.2794, 0.9102], ["O", 0.6197, 0.4558, 0.7899], ["Al", 0.6147, 0.2888, 0.7777], ["O", 0.7919, 0.3574, 0.7614], ["Ga", 0.171, 0.0286, 0.6787], ["O", 0.3274, 0.6531, 0.9635], ["O", 0.6367, 0.1873, 0.696], ["O", 0.4121, 0.8355, 0.9182], ["O", 0.1086, 0.7514, 0.9153], ["O", 0.806, 0.0579, 0.6971], ["O", 0.3452, 0.1881, 0.9634], ["O", 0.9634, 0.9918, 0.7442], ["O", 0.1669, 0.858, 0.9632], ["O", 0.7588, 0.7865, 0.7064], ["O", 0.1954, 0.5385, 0.9067], ["Al", 0.2162, 0.0934, 0.8952], ["O", 0.464, 0.3248, 0.698], ["Al", 0.024, 0.6707, 0.675], ["Ga", 0.8393, 0.3978, 0.84], ["O", 0.1928, 0.7962, 0.8001], ["Al", 0.7342, 0.515, 0.8904], ["Al", 0.1193, 0.3468, 0.8989], ["O", 0.4116, 0.0171, 0.7474], ["Al", 0.2893, 0.8886, 0.933], ["O", 0.0045, 0.985, 0.6497], ["Al", 0.5664, 0.4194, 0.8269], ["Al", 0.9461, 0.8295, 0.7303], ["Al", 0.0834, 0.6106, 0.892], ["Al", 0.9785, 0.7986, 0.932], ["O", 0.5162, 0.2895, 0.7466], ["O", 0.7316, 0.7363, 0.8008], ["O", 0.8515, 0.6552, 0.7495], ["O", 0.7505, 0.196, 0.8552], ["Al", 0.4876, 0.334, 0.6609], ["O", 0.4783, 0.9455, 0.8409], ["O", 0.0585, 0.5295, 0.7612], ["Ga", 0.0087, 0.2336, 0.8351], ["O", 0.178, 0.8217, 0.6478], ["O", 0.766, 0.8245, 0.8619], ["Ga", 0.7984, 0.3446, 0.6748], ["Ga", 0.6602, 0.6659, 0.9421], ["Al", 0.4347, 0.4195, 0.7303], ["Al", 0.1098, 0.1866, 0.7374], ["O", 0.8007, 0.1921, 0.6499], ["O", 0.1625, 0.3366, 0.9644], ["Al", 0.5715, 0.7379, 0.7173], ["O", 0.5245, 0.512, 0.9635], ["O", 0.0081, 0.8251, 0.6925], ["Al", 0.2543, 0.9603, 0.7766], ["O", 0.2027, 0.2429, 0.9104], ["O", 0.6213, 0.2867, 0.8246], ["O", 0.4827, 0.4883, 0.6463], ["O", 0.3436, 0.061, 0.9141], ["O", 0.2687, 0.3346, 0.7486], ["Al", 0.6011, 0.9651, 0.9359], ["Ga", 0.5273, 0.2207, 0.9304], ["Al", 0.3621, 0.6524, 0.9264], ["O", 0.8476, 0.71, 0.9638], ["O", 0.5033, 0.8596, 0.6955], ["O", 0.1966, 0.7135, 0.6949], ["Al", 0.8984, 0.5216, 0.7414]]}, "structure_after_r2scan": {"lattice_angstrom": [[9.228, 5.328, 0.0], [-9.228, 5.328, 0.0], [0.0, 0.0, 44.803]], "sites_fractional": [["Si", 0.9983, 0.5018, 0.6127], ["Si", 0.1675, 0.8312, 0.6113], ["Si", 0.0009, 0.9985, 0.6133], ["Si", 0.1687, 0.3383, 0.6137], ["Si", 0.3357, 0.668, 0.6103], ["Si", 0.33, 0.163, 0.6106], ["Si", 0.4989, 0.5011, 0.6095], ["Si", 0.6717, 0.8348, 0.6131], ["Si", 0.5014, 0.9979, 0.6116], ["Si", 0.6659, 0.3354, 0.6104], ["Si", 0.8346, 0.6673, 0.6125], ["Si", 0.8299, 0.1716, 0.614], ["C", 0.1667, 0.6653, 0.5977], ["C", 0.3339, 0.9984, 0.5978], ["C", 0.165, 0.1676, 0.599], ["C", 0.3333, 0.5013, 0.5968], ["C", 0.5037, 0.8336, 0.5976], ["C", 0.4981, 0.3325, 0.5972], ["C", 0.6679, 0.667, 0.598], ["C", 0.8357, 0.0049, 0.5995], ["C", 0.6646, 0.1674, 0.5978], ["C", 0.8329, 0.5008, 0.5977], ["C", 0.0012, 0.8334, 0.5978], ["C", 0.9995, 0.3347, 0.5997], ["Si", 0.1662, 0.6659, 0.5555], ["Si", 0.3333, 0.9994, 0.5555], ["Si", 0.1655, 0.1666, 0.5561], ["Si", 0.333, 0.5002, 0.5551], ["Si", 0.5011, 0.8333, 0.5555], ["Si", 0.4996, 0.333, 0.555], ["Si", 0.6671, 0.667, 0.5557], ["Si", 0.8341, 0.0015, 0.5565], ["Si", 0.6662, 0.1664, 0.5556], ["Si", 0.8334, 0.5004, 0.5555], ["Si", 0.0002, 0.8332, 0.5557], ["Si", 0.9997, 0.3332, 0.5565], ["C", 0.1667, 0.5, 0.5415], ["C", 0.3333, 0.8333, 0.5415], ["C", 0.1667, 1.0, 0.5415], ["C", 0.3333, 0.3333, 0.5415], ["C", 0.5, 0.6667, 0.5415], ["C", 0.5, 0.1667, 0.5415], ["C", 0.6667, 0.5, 0.5415], ["C", 0.8333, 0.8333, 0.5415], ["C", 0.6667, 1.0, 0.5415], ["C", 0.8333, 0.3333, 0.5415], ["C", 0.0, 0.6667, 0.5415], ["C", 0.0, 0.1667, 0.5415], ["Si", 0.1667, 0.5, 0.4993], ["Si", 0.3333, 0.8333, 0.4993], ["Si", 0.1667, 1.0, 0.4993], ["Si", 0.3333, 0.3333, 0.4993], ["Si", 0.5, 0.6667, 0.4993], ["Si", 0.5, 0.1667, 0.4993], ["Si", 0.6667, 0.5, 0.4993], ["Si", 0.8333, 0.8333, 0.4993], ["Si", 0.6667, 1.0, 0.4993], ["Si", 0.8333, 0.3333, 0.4993], ["Si", 0.0, 0.6667, 0.4993], ["Si", 0.0, 0.1667, 0.4993], ["C", 0.1667, 0.6667, 0.4852], ["C", 0.3333, 0.0, 0.4852], ["C", 0.1667, 0.1667, 0.4852], ["C", 0.3333, 0.5, 0.4852], ["C", 0.5, 0.8333, 0.4852], ["C", 0.5, 0.3333, 0.4852], ["C", 0.6667, 0.6667, 0.4852], ["C", 0.8333, 0.0, 0.4852], ["C", 0.6667, 0.1667, 0.4852], ["C", 0.8333, 0.5, 0.4852], ["C", 0.0, 0.8333, 0.4852], ["C", 0.0, 0.3333, 0.4852], ["Si", 0.1667, 0.6667, 0.4431], ["Si", 0.3333, 0.0, 0.4431], ["Si", 0.1667, 0.1667, 0.4431], ["Si", 0.3333, 0.5, 0.4431], ["Si", 0.5, 0.8333, 0.4431], ["Si", 0.5, 0.3333, 0.4431], ["Si", 0.6667, 0.6667, 0.4431], ["Si", 0.8333, 0.0, 0.4431], ["Si", 0.6667, 0.1667, 0.4431], ["Si", 0.8333, 0.5, 0.4431], ["Si", 0.0, 0.8333, 0.4431], ["Si", 0.0, 0.3333, 0.4431], ["C", 1.0, 0.5, 0.4291], ["C", 0.1667, 0.8333, 0.4291], ["C", 0.0, 0.0, 0.4291], ["C", 0.1667, 0.3333, 0.4291], ["C", 0.3333, 0.6667, 0.4291], ["C", 0.3333, 0.1667, 0.4291], ["C", 0.5, 0.5, 0.4291], ["C", 0.6667, 0.8333, 0.4291], ["C", 0.5, 1.0, 0.4291], ["C", 0.6667, 0.3333, 0.4291], ["C", 0.8333, 0.6667, 0.4291], ["C", 0.8333, 0.1667, 0.4291], ["Si", 1.0, 0.5, 0.3869], ["Si", 0.1667, 0.8333, 0.3869], ["Si", 0.0, 0.0, 0.3869], ["Si", 0.1667, 0.3333, 0.3869], ["Si", 0.3333, 0.6667, 0.3869], ["Si", 0.3333, 0.1667, 0.3869], ["Si", 0.5, 0.5, 0.3869], ["Si", 0.6667, 0.8333, 0.3869], ["Si", 0.5, 1.0, 0.3869], ["Si", 0.6667, 0.3333, 0.3869], ["Si", 0.8333, 0.6667, 0.3869], ["Si", 0.8333, 0.1667, 0.3869], ["C", 0.1667, 0.6667, 0.3728], ["C", 0.3333, 0.0, 0.3728], ["C", 0.1667, 0.1667, 0.3728], ["C", 0.3333, 0.5, 0.3728], ["C", 0.5, 0.8333, 0.3728], ["C", 0.5, 0.3333, 0.3728], ["C", 0.6667, 0.6667, 0.3728], ["C", 0.8333, 0.0, 0.3728], ["C", 0.6667, 0.1667, 0.3728], ["C", 0.8333, 0.5, 0.3728], ["C", 0.0, 0.8333, 0.3728], ["C", 0.0, 0.3333, 0.3728], ["H", 0.1667, 0.6667, 0.3489], ["H", 0.3333, 0.0, 0.3489], ["H", 0.1667, 0.1667, 0.3489], ["H", 0.3333, 0.5, 0.3489], ["H", 0.5, 0.8333, 0.3489], ["H", 0.5, 0.3333, 0.3489], ["H", 0.6667, 0.6667, 0.3489], ["H", 0.8333, 0.0, 0.3489], ["H", 0.6667, 0.1667, 0.3489], ["H", 0.8333, 0.5, 0.3489], ["H", 0.0, 0.8333, 0.3489], ["H", 0.0, 0.3333, 0.3489], ["Si", 0.9917, 0.4902, 0.9968], ["Si", 0.1649, 0.8343, 0.9997], ["Si", 0.0019, 0.0002, 0.0], ["Si", 0.1662, 0.336, 0.0008], ["Si", 0.3302, 0.6614, 0.9995], ["Si", 0.3373, 0.1694, 0.0007], ["Si", 0.5033, 0.5002, 0.9998], ["Si", 0.6634, 0.8334, 0.9989], ["Si", 0.4959, 0.9971, 0.9999], ["Si", 0.6655, 0.3292, 0.9987], ["Si", 0.836, 0.6727, 0.0004], ["Si", 0.8305, 0.1597, 0.0009], ["C", 0.1616, 0.6625, 0.0118], ["C", 0.3324, 0.9998, 0.0138], ["C", 0.1682, 0.1679, 0.0141], ["C", 0.3352, 0.4994, 0.0142], ["C", 0.4973, 0.8316, 0.0134], ["C", 0.503, 0.3336, 0.0138], ["C", 0.6674, 0.6692, 0.0136], ["C", 0.8324, 0.9953, 0.0138], ["C", 0.6642, 0.1635, 0.014], ["C", 0.8312, 0.5001, 0.0121], ["C", 0.0016, 0.8347, 0.0146], ["C", 0.9971, 0.3307, 0.014], ["Si", 0.1649, 0.6651, 0.0551], ["Si", 0.3332, 0.9999, 0.0561], ["Si", 0.167, 0.1669, 0.0562], ["Si", 0.3339, 0.4999, 0.0561], ["Si", 0.4997, 0.833, 0.0558], ["Si", 0.5009, 0.3334, 0.056], ["Si", 0.6667, 0.6675, 0.0559], ["Si", 0.833, 0.9986, 0.056], ["Si", 0.6658, 0.1661, 0.056], ["Si", 0.8329, 0.4998, 0.0553], ["Si", 0.0004, 0.8336, 0.0564], ["Si", 0.9995, 0.3333, 0.0559], ["C", 0.1667, 0.5, 0.0701], ["C", 0.3333, 0.8333, 0.0701], ["C", 0.1667, 1.0, 0.0701], ["C", 0.3333, 0.3333, 0.0701], ["C", 0.5, 0.6667, 0.0701], ["C", 0.5, 0.1667, 0.0701], ["C", 0.6667, 0.5, 0.0701], ["C", 0.8333, 0.8333, 0.0701], ["C", 0.6667, 1.0, 0.0701], ["C", 0.8333, 0.3333, 0.0701], ["C", 0.0, 0.6667, 0.0701], ["C", 0.0, 0.1667, 0.0701], ["Si", 0.1667, 0.5, 0.1124], ["Si", 0.3333, 0.8333, 0.1124], ["Si", 0.1667, 1.0, 0.1124], ["Si", 0.3333, 0.3333, 0.1124], ["Si", 0.5, 0.6667, 0.1124], ["Si", 0.5, 0.1667, 0.1124], ["Si", 0.6667, 0.5, 0.1124], ["Si", 0.8333, 0.8333, 0.1124], ["Si", 0.6667, 1.0, 0.1124], ["Si", 0.8333, 0.3333, 0.1124], ["Si", 0.0, 0.6667, 0.1124], ["Si", 0.0, 0.1667, 0.1124], ["C", 0.1667, 0.6667, 0.1265], ["C", 0.3333, 0.0, 0.1265], ["C", 0.1667, 0.1667, 0.1265], ["C", 0.3333, 0.5, 0.1265], ["C", 0.5, 0.8333, 0.1265], ["C", 0.5, 0.3333, 0.1265], ["C", 0.6667, 0.6667, 0.1265], ["C", 0.8333, 0.0, 0.1265], ["C", 0.6667, 0.1667, 0.1265], ["C", 0.8333, 0.5, 0.1265], ["C", 0.0, 0.8333, 0.1265], ["C", 0.0, 0.3333, 0.1265], ["Si", 0.1667, 0.6667, 0.1686], ["Si", 0.3333, 0.0, 0.1686], ["Si", 0.1667, 0.1667, 0.1686], ["Si", 0.3333, 0.5, 0.1686], ["Si", 0.5, 0.8333, 0.1686], ["Si", 0.5, 0.3333, 0.1686], ["Si", 0.6667, 0.6667, 0.1686], ["Si", 0.8333, 0.0, 0.1686], ["Si", 0.6667, 0.1667, 0.1686], ["Si", 0.8333, 0.5, 0.1686], ["Si", 0.0, 0.8333, 0.1686], ["Si", 0.0, 0.3333, 0.1686], ["C", 1.0, 0.5, 0.1825], ["C", 0.1667, 0.8333, 0.1825], ["C", 0.0, 0.0, 0.1825], ["C", 0.1667, 0.3333, 0.1825], ["C", 0.3333, 0.6667, 0.1825], ["C", 0.3333, 0.1667, 0.1825], ["C", 0.5, 0.5, 0.1825], ["C", 0.6667, 0.8333, 0.1825], ["C", 0.5, 1.0, 0.1825], ["C", 0.6667, 0.3333, 0.1825], ["C", 0.8333, 0.6667, 0.1825], ["C", 0.8333, 0.1667, 0.1825], ["Si", 1.0, 0.5, 0.2248], ["Si", 0.1667, 0.8333, 0.2248], ["Si", 0.0, 0.0, 0.2248], ["Si", 0.1667, 0.3333, 0.2248], ["Si", 0.3333, 0.6667, 0.2248], ["Si", 0.3333, 0.1667, 0.2248], ["Si", 0.5, 0.5, 0.2248], ["Si", 0.6667, 0.8333, 0.2248], ["Si", 0.5, 1.0, 0.2248], ["Si", 0.6667, 0.3333, 0.2248], ["Si", 0.8333, 0.6667, 0.2248], ["Si", 0.8333, 0.1667, 0.2248], ["C", 0.1667, 0.6667, 0.2389], ["C", 0.3333, 0.0, 0.2389], ["C", 0.1667, 0.1667, 0.2389], ["C", 0.3333, 0.5, 0.2389], ["C", 0.5, 0.8333, 0.2389], ["C", 0.5, 0.3333, 0.2389], ["C", 0.6667, 0.6667, 0.2389], ["C", 0.8333, 0.0, 0.2389], ["C", 0.6667, 0.1667, 0.2389], ["C", 0.8333, 0.5, 0.2389], ["C", 0.0, 0.8333, 0.2389], ["C", 0.0, 0.3333, 0.2389], ["H", 0.1667, 0.6667, 0.2628], ["H", 0.3333, 0.0, 0.2628], ["H", 0.1667, 0.1667, 0.2628], ["H", 0.3333, 0.5, 0.2628], ["H", 0.5, 0.8333, 0.2628], ["H", 0.5, 0.3333, 0.2628], ["H", 0.6667, 0.6667, 0.2628], ["H", 0.8333, 0.0, 0.2628], ["H", 0.6667, 0.1667, 0.2628], ["H", 0.8333, 0.5, 0.2628], ["H", 0.0, 0.8333, 0.2628], ["H", 0.0, 0.3333, 0.2628], ["Al", 0.8359, 0.8251, 0.6702], ["O", 0.0295, 0.9274, 0.9046], ["Al", 0.3181, 0.4766, 0.8397], ["O", 0.4419, 0.6464, 0.8583], ["O", 0.2785, 0.5783, 0.8125], ["O", 0.8942, 0.4928, 0.7015], ["Al", 0.5208, 0.9226, 0.7624], ["Al", 0.6004, 0.0885, 0.8283], ["O", 0.6031, 0.0701, 0.7886], ["O", 0.4811, 0.9865, 0.9625], ["O", 0.814, 0.1415, 0.9649], ["O", 0.1599, 0.1328, 0.7032], ["O", 0.152, 0.3643, 0.859], ["O", 0.6809, 0.9328, 0.9016], ["O", 0.9735, 0.8042, 0.842], ["Al", 0.7877, 0.1172, 0.8892], ["O", 0.6812, 0.5261, 0.8525], ["O", 0.0978, 0.1641, 0.8073], ["Al", 0.3526, 0.828, 0.6704], ["O", 0.1746, 0.0701, 0.8582], ["O", 0.6672, 0.1435, 0.9198], ["Al", 0.2409, 0.1579, 0.8232], ["O", 0.3326, 0.9916, 0.6944], ["O", 0.3435, 0.6696, 0.6477], ["O", 0.5795, 0.3465, 0.9024], ["O", 0.9247, 0.0855, 0.8667], ["O", 0.9127, 0.5439, 0.8191], ["Al", 0.6534, 0.0189, 0.6788], ["Ga", 0.2703, 0.8312, 0.7249], ["Al", 0.8309, 0.2847, 0.943], ["O", 0.3817, 0.3524, 0.8317], ["Al", 0.6005, 0.7633, 0.8822], ["O", 0.894, 0.4821, 0.8803], ["O", 0.6539, 0.345, 0.6479], ["Ga", 0.1757, 0.1804, 0.9511], ["Al", 0.8243, 0.0103, 0.7331], ["O", 0.7957, 0.6536, 0.9123], ["O", 0.1912, 0.3676, 0.6494], ["Al", 0.4783, 0.1575, 0.7153], ["O", 0.5217, 0.6451, 0.9135], ["O", 0.3536, 0.747, 0.7576], ["O", 0.4162, 0.5501, 0.7012], ["Al", 0.7824, 0.7022, 0.8347], ["Al", 0.2128, 0.6306, 0.7811], ["O", 0.95, 0.1937, 0.7484], ["O", 0.5016, 0.9779, 0.6483], ["O", 0.9284, 0.298, 0.812], ["O", 0.1298, 0.8489, 0.7473], ["O", 0.6934, 0.8392, 0.6492], ["O", 0.8431, 0.6773, 0.6491], ["O", 0.9595, 0.4525, 0.961], ["O", 0.6465, 0.8849, 0.7464], ["O", 0.0198, 0.0094, 0.9634], ["Al", 0.9383, 0.3159, 0.7725], ["O", 0.3363, 0.167, 0.6475], ["O", 0.3136, 0.08, 0.8008], ["O", 0.5583, 0.5815, 0.7451], ["O", 0.6512, 0.8318, 0.9609], ["Al", 0.0579, 0.7077, 0.8298], ["O", 0.1661, 0.6855, 0.8578], ["O", 0.668, 0.309, 0.9615], ["Al", 0.3419, 0.5158, 0.666], ["O", 0.9823, 0.5094, 0.6492], ["Al", 0.9593, 0.9336, 0.8679], ["Al", 0.6902, 0.6053, 0.7709], ["Ga", 0.3464, 0.7402, 0.8414], ["O", 0.9347, 0.2652, 0.91], ["O", 0.6195, 0.4399, 0.7897], ["Al", 0.6119, 0.2694, 0.7781], ["O", 0.7883, 0.3373, 0.7614], ["Ga", 0.1708, 0.0106, 0.678], ["O", 0.3241, 0.6494, 0.9638], ["O", 0.6387, 0.173, 0.6963], ["O", 0.4095, 0.8224, 0.9183], ["O", 0.1074, 0.7334, 0.9157], ["O", 0.806, 0.0375, 0.6963], ["O", 0.3443, 0.1826, 0.9635], ["O", 0.9631, 0.9723, 0.7441], ["O", 0.1612, 0.8487, 0.963], ["O", 0.7543, 0.7693, 0.706], ["O", 0.1948, 0.5231, 0.9067], ["Al", 0.2099, 0.0754, 0.896], ["O", 0.4709, 0.3163, 0.6988], ["Al", 0.0233, 0.6597, 0.6754], ["Ga", 0.842, 0.3765, 0.8398], ["O", 0.1928, 0.7742, 0.8004], ["Al", 0.7326, 0.4969, 0.8899], ["Al", 0.1167, 0.3319, 0.8989], ["O", 0.4092, 0.9925, 0.7481], ["Al", 0.2874, 0.875, 0.9337], ["O", 0.0021, 0.9781, 0.6502], ["Al", 0.5643, 0.3978, 0.8264], ["Al", 0.9499, 0.8118, 0.7306], ["Al", 0.0826, 0.5946, 0.892], ["Al", 0.9758, 0.7776, 0.9317], ["O", 0.506, 0.2613, 0.7478], ["O", 0.7299, 0.7214, 0.8003], ["O", 0.8505, 0.6378, 0.7496], ["O", 0.7442, 0.1816, 0.8557], ["Al", 0.487, 0.3294, 0.6614], ["O", 0.483, 0.9226, 0.8425], ["O", 0.0545, 0.5069, 0.7611], ["Ga", 0.0069, 0.2086, 0.8346], ["O", 0.1785, 0.8227, 0.6482], ["O", 0.7595, 0.8042, 0.8628], ["Ga", 0.7948, 0.3318, 0.6749], ["Ga", 0.6607, 0.6569, 0.9422], ["Al", 0.4286, 0.4046, 0.73], ["Al", 0.1083, 0.1681, 0.7375], ["O", 0.802, 0.1842, 0.6502], ["O", 0.1671, 0.3346, 0.9643], ["Al", 0.569, 0.7207, 0.7174], ["O", 0.5229, 0.5068, 0.9637], ["O", 0.0079, 0.8114, 0.6927], ["Al", 0.2553, 0.9386, 0.7769], ["O", 0.1972, 0.2263, 0.9104], ["O", 0.6129, 0.2613, 0.8225], ["O", 0.481, 0.4834, 0.6468], ["O", 0.3394, 0.0464, 0.9146], ["O", 0.2646, 0.3198, 0.7488], ["Al", 0.597, 0.952, 0.9361], ["Ga", 0.5243, 0.2075, 0.9307], ["Al", 0.3594, 0.6395, 0.9271], ["O", 0.8459, 0.7059, 0.9637], ["O", 0.5007, 0.8485, 0.6957], ["O", 0.1958, 0.7007, 0.6943], ["Al", 0.8966, 0.5028, 0.7417]]}, "definitions": "The barrier for holes is the channel's valence edge less the insulator's, and that for electrons is the insulator's conduction edge less the channel's. By our own rule, the glass's valence edge passes over one filled level for every 20 anions, which in oxides usually puts it 0.2 to 0.7 eV under the highest, and with nitrogen can put it further. Its conduction edge passes over up to as many empty levels that are spread over fewer than ten atoms.", "run_times": ["r²SCAN and HSE06 on the channel's crystal (8 atoms): 8 s on 16 vCPUs (Intel Xeon).", "melt, quench and vibrations of the glass with PET-MAD, 6 runs (125 atoms): 2,874 to 4,564 s each on 4 vCPUs (AMD EPYC).", "r²SCAN relaxation of the glass in the DFT code, 6 runs (125 atoms): 117 to 201 s each on 16 vCPUs (AMD EPYC).", "levels of the glass in the DFT code, once with HSE06 and twice with dielectric-dependent PBE0, 6 runs (125 atoms): 174 to 413 s each on 16 vCPUs (AMD EPYC, Intel Xeon).", "melt and quench of the insulator on the channel with PET-MAD, 10 runs (295 atoms): 849 to 2,560 s each on 16 vCPUs (AMD EPYC, Intel Xeon).", "r²SCAN relaxation of the stack in the DFT code, 10 runs (391 atoms): 155 to 551 s each on 16 vCPUs (AMD EPYC, Intel Xeon)."]}